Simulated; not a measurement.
{"formula": "Ba2GaSn6", "space_group": "Fm-3m", "property": "Bader charges", "method": {"name": "r²SCAN, with Bader's analysis of the density", "program": "our DFT code", "known_error": "In our tests on over 100 crystals, our DFT code's and VASP's mean charges of an element differed by 0.01 e in the median, and by about 0.3 e at most, in perchlorates, where our DFT code's match a calculation with all the electrons."}, "notes": ["A Bader charge is not an oxidation state: in a salt it's usually smaller, and in an alloy it also counts how the atoms share the space.", "Our own script averages the atoms' charges, and gives any maximum of the density on a bond between two like atoms of a non-metal or metalloid to those atoms.", "Electrons between the atoms, as in an electride, count as an atom's unless the density has a maximum there.", "The values leave out spin–orbit coupling.", "The remaining notes are on the crystal's structure and ground state.", "r²SCAN puts grey tin, the reference for Sn, about 0.1 eV per atom too far below white tin, the metal (against the real difference in Mehl et al., arXiv:2010.07168). So a metal's formation energy can be about 0.1 eV too high for each Sn atom, as our fit to measured intermetallics also finds, with a wide scatter. That changes its energy above the hull only where elemental Sn is a competing phase."], "values": {"mean_charges_e": {"Ba": 1.2, "Ga": 0.06, "Sn": -0.41}, "mean_basin_volumes_Å3": {"Ba": 29.0, "Ga": 21.9, "Sn": 33.5}}, "structure": {"cell": {"a": 10.397}, "sites": [["Ba", "8c", 0.25, 0.25, 0.25], ["Ga", "4a", 0, 0, 0], ["Sn", "24e", 0.2872, 0, 0]], "relaxed_in": "r²SCAN", "starting_structure": "a calculated one from the Alexandria database"}, "ground_state": {"method": "r²SCAN", "program": "our DFT code", "energy_above_hull_meV_per_atom": 125, "magnetic_order": "none"}, "run_times": {"this_property": ["Our DFT code, r²SCAN single point with Bader charges (9 atoms, 7×7×7 k-mesh): 12 s on 4 vCPUs (AMD EPYC)."]}}